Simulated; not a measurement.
{"formula": "Sc2InSe", "space_group": "R3m", "property": "plasma frequency and Fermi velocity", "method": {"name": "r²SCAN", "program": "The DFT code and BoltzTraP2 26.3.1", "known_error": "In our tests on 28 metals, its plasma frequencies missed the measured ones by 13% in the median and were mostly too high, most of all in the magnets Fe and FeSn, at 1.7 and 2.6 times the measured."}, "notes": ["BoltzTraP2 interpolated the bands from 256 irreducible k-points. The sums over the Fermi surface are at 300 K, without spin–orbit coupling. The plasma frequency is Drude's, unscreened. All electrons are taken to have one mean free path λ, which isn't calculated. Correlations that make electrons heavier are left out.", "These are the figures of the magnetic order that is given, and can change much with that order."], "caution": "The crystal's structure or ground state is in some doubt; see the notes after the results.", "structure": {"cell": {"a": 3.644, "c": 23.542}, "sites": [["Sc", "3a", 0, 0, 0], ["Sc", "3a", 0, 0, 0.1936], ["In", "3a", 0, 0, 0.4298], ["Se", "3a", 0, 0, 0.598]], "relaxed_in": "r²SCAN", "starting_structure": "a calculated one from the Alexandria database"}, "values": {"plasma_frequency_eV": 3.11, "rms_fermi_velocity_1e5_m_per_s": 3.88, "resistivity_times_mean_free_path_1e-16_ohm_m2": 20.8, "lowest_plasma_frequency_eV": 2.52, "highest_plasma_frequency_eV": 3.37, "resistivity_times_mean_free_path_along_best_axis_1e-16_ohm_m2": 17.7, "resistivity_times_mean_free_path_along_worst_axis_1e-16_ohm_m2": 32.1, "spin_polarisation_of_current_percent": -12}, "ground_state": {"method": "r²SCAN", "program": "dft", "energy_above_hull_meV_per_atom": 111, "magnetic_order": "ferromagnetic", "kind_of_order_is_decided_in_this_method": false}, "notes_on_the_results": {"notes": ["The plasma frequency is 3.37 eV in the ab plane and 2.52 along c, with a root mean square of 3.11.", "The resistivity times λ is 17.7 × 10⁻¹⁶ Ω m² in the ab plane and 32.1 along c, with a harmonic mean of 20.8.", "The mean plasma frequency is 2.07 eV for the majority spin and 2.33 eV for the minority spin, which add in squares. In these sums the two spins have 0.22 and 0.34 states per eV and atom, with root-mean-square velocities of 4.09 and 3.73 × 10⁵ m/s. With one relaxation time, the current's spin polarisation is 12%, in favour of the minority spin.", "The remaining notes are on the crystal's structure and ground state.", "The magnetic order is undecided, since the lowest states are too close to rank with confidence. DFT often gives a metal weak moments that the real one lacks, so this one's may not be real."]}, "run_times": {"this_property": ["r²SCAN single point with band energies, 3 runs (4 atoms, 2,700 k-points, spin-polarised): from 24 s (bands at 111 k-points) to 41 s (bands at 320 k-points) on 16 vCPUs (Intel Xeon), summing to 94 s.", "BoltzTraP2, band interpolation and Boltzmann transport, 2 runs (4 atoms, 6 bands): 4 s (256 irreducible k-points) and 5 s (111 irreducible k-points) on 4 vCPUs (AMD EPYC).", "Together these used 26 vCPU-minutes."]}}